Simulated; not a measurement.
{"formula": "CsK2MgBr5", "space_group": "Immm", "property": "Bader charges", "method": {"name": "r²SCAN+rVV10, with Bader's analysis of the density", "program": "our DFT code", "known_error": "In our tests on over 100 crystals, our DFT code's and VASP's mean charges of an element differed by 0.01 e in the median, and by about 0.3 e at most, in perchlorates, where our DFT code's match a calculation with all the electrons."}, "notes": ["A Bader charge is not an oxidation state: in a salt it's usually smaller, and in an alloy it also counts how the atoms share the space.", "Our own script averages the atoms' charges, and gives any maximum of the density on a bond between two like atoms of a non-metal or metalloid to those atoms.", "The remaining notes are on the crystal's structure and ground state.", "The gap of a halide in r²SCAN+rVV10 is typically 25 to 35% too narrow, by our tests."], "values": {"mean_charges_e": {"Cs": 0.86, "K": 0.85, "Mg": 1.72, "Br": -0.85}, "mean_basin_volumes_Å3": {"Cs": 39.5, "K": 21.9, "Mg": 5.8, "Br": 41.2}}, "structure": {"cell": {"a": 5.181, "b": 7.764, "c": 15.295}, "sites": [["Cs", "2a", 0, 0, 0], ["K", "4j", 0.5, 0, 0.2918], ["Mg", "2c", 0.5, 0.5, 0], ["Br", "2d", 0.5, 0, 0.5], ["Br", "8l", 0, 0.2406, 0.3727]], "relaxed_in": "r²SCAN+rVV10", "starting_structure": "a calculated one from the Alexandria database"}, "ground_state": {"method": "r²SCAN+rVV10", "program": "our DFT code", "energy_above_hull_meV_per_atom": 28, "magnetic_order": "none"}, "notes_on_the_results": {"notes": ["The basins leave out 4% of the cell, where the density is under 0.001 electrons per bohr³."]}, "run_times": {"this_property": ["Our DFT code, r²SCAN+rVV10 single point with Bader charges (9 atoms, 135 k-points): 24 s on 4 vCPUs (Intel Xeon)."]}}